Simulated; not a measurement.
{"property": "binding energies and charge levels of a defect pair", "host": "zinc-blende InP", "formula": "InP", "space_group": "F-43m", "defect": "Se on a site of P next to a vacancy of In", "symbol": "Se_P–v_In", "method": "The defects' values and the gaps are calculated by DFT, and not measured. The main ones are the hybrid HSE06's, with r²SCAN's beside them where those were obtained. The program is the DFT code (and for some runs version 0.2.0), a plane-wave PAW code, at 420 eV, with one mean-value k-point in each supercell. In every functional the cell is held at r²SCAN's lattice, and the host's sites and the distances between them are r²SCAN's. At each charge r²SCAN relaxed many starts in the small cell (sites, bonds made or broken, spins and random moves), and the best of those in the main cell. HSE06 then relaxed the best few at the charges that might be stable, with further starts where a carrier might settle on one atom. In the main cell the lowest states' energies add r²SCAN's change from that k-point to a 2×2×2 mesh. Charged cells have Kumagai and Oba's correction (Phys. Rev. B 89, 195205), by our own code, with the static permittivity. Band edges are the perfect crystal's in the same functional, a hybrid's from a coarse mesh plus r²SCAN's change to a fine one, and they aren't shifted to the measured gap. As a check of the size, r²SCAN's lowest structures were relaxed again in the large cell. There is no spin–orbit coupling, dispersion term or vibrational energy. Each run's spin is collinear and fixed. Open shells with no net spin were tried only on dangling bonds in a covalent crystal, or where some moments had turned over by themselves. Holes on separate anions were mostly tried only with parallel spins, so their net spin is undecided.", "known_error": "Against 60 measured levels of pairs, most of them in Si and none a deep one in an oxide, this method's HSE06 missed by 0.09 eV on average and by at most 0.42, so close levels or spins may be in the wrong order, and 14 of the 60 came out metastable or at or beyond a band's edge. Against 18 measured binding energies HSE06 missed by 0.21 eV on average and by at most 0.74, nearly always binding too strongly. Other functionals' values weren't checked against measurements. Levels in wide-gap oxides and nitrides are probably less sure, since they move with the share of exact exchange. The large cell moved about 95% of r²SCAN's levels and bindings by 0.09 eV or less, though it tends to move a layered host's further. Searching 61 defects again, with three times the random moves, found a lower state in HSE06 for 5 of them, by 0.2 to 0.5 eV, and at 7 of 183 stable charges.", "definitions": "The two parts are nearest neighbours of their kinds of site, and an interstitial lies beside its partner or on an atom beside it. A binding energy is the separate parts' energy less the pair's, so it's positive where they attract. At a fixed charge the parts share it in the cheapest way that their counted states allow, which may leave a hole (h⁺) or an electron (e⁻) to the crystal. At a given Fermi level each has its own stable charge, and electrons come and go at that level. A neutral defect is the lowest of its neutral state and its charged ones with their carriers given to the crystal, at the band's edge or self-trapped. Each charge has the lowest sites, shape and spin that were found for it, so a level may join states on unlike sites. Levels are thermodynamic. Stable charges, structures and unlabelled values are HSE06's. A level at or just beyond an edge is of a localised state, and may lie inside the real gap, above all where HSE06's is too narrow. Another functional's values are for the same charges, from its own valence band, and may lie outside its own gap. They're left out where no such state was obtained in it, or its lowest isn't counted. A state isn't counted if a carrier has over 30% of its weight spread on the far half of the atoms, so shallow, hydrogen-like levels are missing, and such a donor or acceptor shows as charged across the gap. Nor is one in which the host breaks down at an extreme charge, by joining its anions with more holes than the parts bring or by further atoms leaving their sites, though most that have a milder charge's shape do count, as do most pairs with v_O at +2. Such states weren't searched in full. A state's energy is its cell's less the perfect cell's, with its electrons exchanged at the valence band's top and no reservoir for its atoms. Its nearest atoms are in Å from its middle. An atom's moment is the spin in its share of the cell, which can be a neighbour's dangling bond's. A small v is a vacancy.", "notes_with_values_in_HSE06_unless_they_name_another_method": ["Some of these results are doubtful; see the notes after them."], "band_gap_eV": {"HSE06": 1.35, "r2SCAN": 1.03}, "binding_energies": {"at_fixed_charge": [{"reaction": "Se_P(+1) + v_In(0) → Se_P–v_In(+1)", "binding_eV": {"HSE06": 0.45, "r2SCAN": 0.49, "r2SCAN_in_the_large_cell": 0.48}}, {"reaction": "Se_P(+1) + v_In(-1) → Se_P–v_In(0)", "binding_eV": {"HSE06": 0.96, "r2SCAN": 0.94, "r2SCAN_in_the_large_cell": 0.95}}, {"reaction": "Se_P(+1) + v_In(-2) → Se_P–v_In(-1)", "binding_eV": {"HSE06": 1.17, "r2SCAN": 1.17, "r2SCAN_in_the_large_cell": 1.16}}, {"reaction": "Se_P(+1) + v_In(-3) → Se_P–v_In(-2)", "binding_eV": {"HSE06": 1.43, "r2SCAN": 1.39, "r2SCAN_in_the_large_cell": 1.37}}], "by_fermi_level_in_HSE06": [{"fermi_level": "the valence band's top", "reaction": "Se_P(+1) + v_In(0) → Se_P–v_In(+1)", "doubt": "Undecided, since in HSE06 it would move by -1.0 eV with the rearranged states that aren't counted.", "binding_eV": {"HSE06": 0.45}}, {"fermi_level": "mid-gap", "reaction": "Se_P(+1) + v_In(-2) → Se_P–v_In(-1)", "doubt": "Undecided, since in HSE06 it would move by -0.5 eV with the rearranged states that aren't counted.", "binding_eV": {"HSE06": 1.17}}, {"fermi_level": "the conduction band's bottom", "reaction": "Se_P(+1) + v_In(-3) → Se_P–v_In(-2)", "binding_eV": {"HSE06": 1.43}}], "between_neutral_defects_in_HSE06": {"binding_eV": {"HSE06": 1.69}, "with_their_carriers_in_the_crystal": ["Se_P(+1)"]}, "further_apart_in_r2SCAN": {"charge": -2, "about": "Some pairings beyond nearest neighbours, on the nearest pair's kinds of site, each relaxed once at its spin, with no search. A negative energy means that it's bound more strongly.", "pairings": [{"sites_apart_Å": 4.9, "energy_above_the_nearest_pair_eV": {"r2SCAN": 0.63}}]}}, "stable_charges_in_HSE06": [1, 0, -1, -2], "charge_transition_levels": [{"transition": "(+1/0)", "above_valence_band_eV": {"HSE06": 0.12, "r2SCAN": -0.13, "r2SCAN_in_the_large_cell": -0.14}, "below_conduction_band_in_HSE06_eV": 1.23}, {"transition": "(0/-1)", "above_valence_band_eV": {"HSE06": 0.43, "r2SCAN": 0.22, "r2SCAN_in_the_large_cell": 0.25}, "below_conduction_band_in_HSE06_eV": 0.92}, {"transition": "(-1/-2)", "above_valence_band_eV": {"HSE06": 0.7, "r2SCAN": 0.47, "r2SCAN_in_the_large_cell": 0.48}, "below_conduction_band_in_HSE06_eV": 0.65}], "parts_alone": {"Se_P": {"stable_charges_in_HSE06": [1], "charge_transition_levels": []}, "v_In": {"stable_charges_in_HSE06": [0, -1, -2, -3], "charge_transition_levels": [{"transition": "(0/-1)", "above_valence_band_eV": {"HSE06": 0.62, "r2SCAN": 0.32, "r2SCAN_in_the_large_cell": 0.33}, "below_conduction_band_in_HSE06_eV": 0.73}, {"transition": "(-1/-2)", "above_valence_band_eV": {"HSE06": 0.64, "r2SCAN": 0.45, "r2SCAN_in_the_large_cell": 0.46}, "below_conduction_band_in_HSE06_eV": 0.71}, {"transition": "(-2/-3)", "above_valence_band_eV": {"HSE06": 0.96, "r2SCAN": 0.7, "r2SCAN_in_the_large_cell": 0.69}, "below_conduction_band_in_HSE06_eV": 0.39}]}}, "states": [{"method": "HSE06, with r²SCAN's change to the finer mesh in its energy", "charge": 2, "stable_for_fermi_levels_eV": null, "net_spin_μB": 0, "structure": "One Se lies on a 4-fold site of P, with 3 In at 2.66 Å. A 4-fold site of In is empty, 2.38 Å from the Se.", "energy_eV": {"HSE06": 891.038}, "of_which_Kumagai_Oba_correction_eV": 0.08}, {"method": "HSE06, with r²SCAN's change to the finer mesh in its energy", "charge": 1, "stable_for_fermi_levels_eV": [0.0, 0.12], "net_spin_μB": 1, "structure": "One Se lies on a 4-fold site of P, with 3 In at 2.67 Å. A 4-fold site of In is empty, 2.37 Å from the Se. Its largest moments, in μB, are 0.78 on P, 0.78 on P and -0.75 on P. With opposed moments it may be a broken-symmetry stand-in, in which case the true spin state and the gaps to other spins may differ.", "energy_eV": {"HSE06": 890.274}, "of_which_Kumagai_Oba_correction_eV": 0.025, "nearest_atoms": ["Se -0.68 0.69 -0.69", "In 0.69 2.30 -2.30", "In -2.30 -0.69 -2.30", "In -2.30 2.30 0.69", "P -0.88 -2.27 2.27", "P 2.28 -2.29 -0.90", "P 2.28 0.90 2.29"], "next_state_found": {"method": "HSE06, with r²SCAN's change to the finer mesh in its energy", "higher_by_eV": {"HSE06": 0.02}, "net_spin_μB": 3, "structure": "One Se lies on a 4-fold site of P, with 3 In at 2.67 Å. A 4-fold site of In is empty, 2.36 Å from the Se. Its largest moments, in μB, are 0.80 on P, 0.80 on P and 0.80 on P."}}, {"method": "HSE06, with r²SCAN's change to the finer mesh in its energy", "charge": 0, "stable_for_fermi_levels_eV": [0.12, 0.43], "net_spin_μB": 0, "structure": "One Se lies on a 4-fold site of P, with 3 In at 2.64 to 2.66 Å. A 4-fold site of In is empty, 2.40 Å from the Se. Its largest moments, in μB, are 0.75 on P and -0.75 on P. With opposed moments it may be a broken-symmetry stand-in, in which case the true spin state and the gaps to other spins may differ.", "energy_eV": {"HSE06": 890.391}, "of_which_Kumagai_Oba_correction_eV": 0, "nearest_atoms": ["Se -0.70 0.69 -0.70", "P 2.01 0.58 2.01", "In -2.30 -0.68 -2.30", "In 0.71 2.31 -2.27", "In -2.27 2.31 0.71", "P 2.28 -2.26 -0.86", "P -0.86 -2.26 2.28"], "next_state_found": {"method": "HSE06, with r²SCAN's change to the finer mesh in its energy", "higher_by_eV": {"HSE06": 0.07}, "net_spin_μB": 2, "structure": "One Se lies on a 4-fold site of P, with 3 In at 2.65 to 2.66 Å. A 4-fold site of In is empty, 2.41 Å from the Se. Its largest moments, in μB, are 0.71 on P, 0.38 on P and 0.38 on P."}}, {"method": "HSE06, with r²SCAN's change to the finer mesh in its energy", "charge": -1, "stable_for_fermi_levels_eV": [0.43, 0.7], "net_spin_μB": 1, "structure": "One Se lies on a 4-fold site of P, with 3 In at 2.65 to 2.66 Å. A 4-fold site of In is empty, 2.41 Å from the Se. Its largest moments, in μB, are 0.75 on P.", "energy_eV": {"HSE06": 890.823}, "of_which_Kumagai_Oba_correction_eV": 0.142, "nearest_atoms": ["Se -0.70 0.69 -0.69", "P 1.99 -2.03 -0.61", "P 1.99 0.61 2.03", "In -2.27 -0.71 -2.31", "In -2.27 2.31 0.70", "In 0.73 2.28 -2.28", "P -0.85 -2.26 2.26"]}, {"method": "HSE06, with r²SCAN's change to the finer mesh in its energy", "charge": -2, "stable_for_fermi_levels_eV": [0.7, 1.35], "net_spin_μB": 0, "structure": "One Se lies on a 4-fold site of P, with 3 In at 2.65 Å. A 4-fold site of In is empty, 2.42 Å from the Se.", "energy_eV": {"HSE06": 891.524}, "of_which_Kumagai_Oba_correction_eV": 0.45, "nearest_atoms": ["Se -0.70 -0.70 0.70", "P -0.60 2.01 -2.01", "P 2.01 2.02 0.61", "P 2.01 -0.61 -2.02", "In -2.28 0.73 2.28", "In -2.28 -2.28 -0.73", "In 0.73 -2.27 2.27"]}], "search": {"charges_tried": [-4, -3, -2, -1, 0, 1, 2, 3, 4], "r2SCAN_relaxations_in_the_small_cell": 435, "r2SCAN_relaxations_in_the_main_cell": 109, "HSE06_relaxations": 19}, "host_crystal": {"lattice": "relaxed in r²SCAN", "primitive_cell_Å": ["2.9536 -2.9536 0.0000", "-2.9536 0.0000 -2.9536", "2.9536 2.9536 0.0000"], "atoms_Å": ["In 0.0000 0.0000 0.0000", "P 1.4768 -1.4768 -1.4768"], "static_permittivity_in_r2SCAN_xx_yy_zz": [12.7, 12.7, 12.7], "supercells": {"small": {"atoms": 64, "nearest_image_Å": 11.8}, "main": {"atoms": 216, "nearest_image_Å": 17.7, "matrix": [[-3, -6, -3], [-3, 0, 3], [-3, 0, -3]], "k_point": [0.23, -0.23, -0.25]}, "large": {"atoms": 512, "nearest_image_Å": 23.6}}}, "notes_on_the_results": {"notes_with_values_in_HSE06_unless_they_name_another_method": ["Se_P–v_In(+1) is metastable: in r²SCAN the same atoms are 0.37 eV lower as another defect, which isn't counted and wasn't itself searched. There: One P lies 0.72 Å from a 4-fold site of In, with 2 P at 2.21 Å. One Se lies on a 4-fold site of P, with 3 In at 2.66 to 2.67 Å and 1 P at 3.21 Å. A 4-fold site of P is empty, 2.44 Å from the P and 4.13 Å from the Se. Those two atoms are 3.21 Å apart. Of the host's other atoms, these have drawn together: In–In from 4.18 to 3.14 Å. Its largest moments, in μB, are 0.58 on P.", "Se_P–v_In(+1) has another spin within 0.1 eV, so its spin is undecided.", "Se_P–v_In(0) has another spin within 0.1 eV, so its spin is undecided.", "In r²SCAN, at some Fermi levels, the atoms of Se_P–v_In are lower as another defect of charge +2, which isn't counted. There: One P lies 0.90 Å from a 4-fold site of In, with 2 P at 2.27 Å and 1 In at 2.89 Å. One Se lies on a 4-fold site of P, with 3 In at 2.64 Å and 1 P at 3.38 Å. A 4-fold site of P is empty, 2.05 Å from the P and 4.18 Å from the Se. Those two atoms are 3.38 Å apart.", "Se_P–v_In(+2) has a state in which atoms of the host have joined or left their sites, which isn't counted, whether the host or a guest holds the further holes. It would lie under the less positive charges for a Fermi level below 0.17 eV.", "v_In(0) is metastable: in r²SCAN the same atoms are 0.75 eV lower as another defect, which isn't counted and wasn't itself searched. There: One P lies on a 4-fold site of In, with 3 P at 2.27 to 2.28 Å. A 4-fold site of P is empty, 2.61 Å from the P. Of the host's other atoms, these have drawn together: In–In from 4.18 to 3.20 Å and In–In from 4.18 to 3.20 Å. Its largest moments, in μB, are 0.21 on In and 0.21 on In.", "v_In(0) has more of the host's atoms off their sites than at -3, so its further carriers may be held by the rearranged host as much as by the defect.", "v_In(-1) has another spin within 0.1 eV, so its spin is undecided.", "In r²SCAN, at some Fermi levels, the atoms of v_In are lower as another defect of charge +1, which isn't counted. There: One P lies on a 4-fold site of In, with 3 P at 2.27 Å. A 4-fold site of P is empty, 2.64 Å from the P.", "v_In(+1) has a state in which atoms of the host have joined or left their sites to take the further holes, which isn't counted. It would lie under the less positive charges for a Fermi level below 0.85 eV."]}, "run_times": ["search of many r²SCAN relaxations, four at a time, in the small cell, 14 runs (63 to 64 atoms): 942 to 3,236 s each on 16 vCPUs (AMD EPYC, Intel Xeon).", "r²SCAN relaxation, in the main cell, 111 runs: 4 to 19 s each on one H100.", "HSE06 band edges, in the primitive cell (2 atoms): 10 s on 32 vCPUs (AMD EPYC).", "r²SCAN band edges, in the primitive cell, 2 runs (2 atoms): 5 to 24 s each on 32 vCPUs (AMD EPYC).", "HSE06 relaxation, in the main cell, 20 runs: 12 to 69 s each on one H100.", "r²SCAN single point, in the main cell on 2×2×2 k-points, 25 runs: 9 to 17 s each on one H100.", "r²SCAN single point, in the main cell, 9 runs: 5 to 7 s each on one H100.", "r²SCAN relaxation, in the large cell, 5 runs: 12 to 36 s each on one H100."]}